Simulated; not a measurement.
{"formula": "CaPbGeO5", "space_group": "C2/c", "property": "band gap", "method": {"name": "HSE06, without phonons or spin–orbit coupling, but for the values that name the coupling", "program": "dft", "known_error": "In our tests on 31 oxides and halides of Zn, Cd, Ga, In, Ge, Sn or Sb, HSE06's gap was nearly always narrower than the measured one, by 0.55 eV on average."}, "notes": ["The change that spin–orbit coupling makes to the gap is from HSE06 made self-consistent with it.", "Coordinates of k are in the reciprocal axes of the conventional cell."], "structure": {"cell": {"a": 6.892, "b": 9.325, "c": 7.376, "beta": 112.95}, "sites": [["Ca", "4e", 0, 0.3401, 0.25], ["Pb", "4a", 0, 0, 0], ["Ge", "4e", 0, 0.6804, 0.25], ["O", "4e", 0, 0.0977, 0.25], ["O", "8f", 0.1241, 0.2127, 0.63], ["O", "8f", 0.168, 0.4401, 0.9258]], "relaxed_in": "r²SCAN", "starting_structure": "a calculated one from the Alexandria database"}, "values": {"band_gap_eV": 2.95, "gap_type": "indirect", "valence_top_at": "zone-boundary point k = (0.5, 0.5, 0)", "conduction_bottom_at": "Γ", "least_direct_gap_eV": 3.17, "least_direct_gap_at": "Γ", "band_gap_with_spin_orbit_eV": 2.96, "least_direct_gap_with_spin_orbit_eV": 3.19}, "ground_state": {"method": "r²SCAN", "program": "dft", "energy_above_hull_meV_per_atom": 3, "band_gap_eV": 2.04, "band_gap_with_spin_orbit_eV": 2.05, "magnetic_order": "none"}, "run_times": {"this_property": ["HSE06 single point with band energies, 2 runs (16 atoms): 12 s (3×3×3 k-mesh, bands at 1 k-point) and 23 s (45 k-points, bands at 5 k-points) on 16 vCPUs (Intel Xeon).", "HSE06+SOC single point with band energies (16 atoms, 3×3×3 k-mesh, bands at 1 k-point): 61 s on 16 vCPUs (AMD EPYC).", "Together these used 26 vCPU-minutes."]}}